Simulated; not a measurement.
{"formula": "Al7BN8", "space_group": "Cm", "property": "a dopant's or impurity's charge states, levels and formation energy", "of": {"defect": "Re on B's site"}, "series": ["Guests on B's site in Al7BN8 (Cm)", "Re on B's site in different crystals"], "results": {"r²SCAN": {"method": {"name": "r²SCAN supercell at one k-point, searched from several starting structures in PBEsol, corrected for its size, and set against HSE06's band edges, with the energies of the states that are stable or nearly so from a larger supercell of 240 atoms", "program": "VASP 6.6.1 for the supercells and the alignment of the band edges, and our DFT code for the host's permittivities, gap in HSE06 and competing phases, with our own scripts for the search, the relaxations and the size correction", "known_error": "As it's run here, against 33 measured levels of 4d and 5d metals on a site (21 in Si or Ge), this method was 0.18 eV off on average, or 14% of the gap (35% at worst), and mostly too high, where guessing mid-gap is 26% off. Any that it didn't find in the gap (5) count as at its edge. That passed our mark. The tests of the method as it's run here weren't blind: the calculation, and our rules for which values count, were refined after results on those cases had been seen, though nothing was fitted to them. Formation energies were checked only for 8 interstitial 3d metals in Si, and were 0.43 eV (16%) from measured ones on average, and mostly too low.", "formation_energies": "They are VASP's, all lowered by 0.19 eV, which is our DFT code's difference from it on single points at a charge of +1, each with its own elements. That is because VASP's PAW files here are lighter. At a charge of +4 the shifted energy still lies about 0.28 eV above our DFT code's."}, "values": {"host_band_gap_in_HSE06_eV": 5.08, "stable_charges": [4, 3, 2, 1, 0, -1, -2], "transition_levels": [{"charges": "+4/+3", "above_valence_band_eV": 0.17, "below_conduction_band_eV": 4.91}, {"charges": "+3/+2", "above_valence_band_eV": 0.55, "below_conduction_band_eV": 4.53}, {"charges": "+2/+1", "above_valence_band_eV": 2.2, "below_conduction_band_eV": 2.88}, {"charges": "+1/0", "above_valence_band_eV": 2.98, "below_conduction_band_eV": 2.1}, {"charges": "0/-1", "above_valence_band_eV": 4.07, "below_conduction_band_eV": 1.02}, {"charges": "-1/-2", "above_valence_band_eV": 4.58, "below_conduction_band_eV": 0.51}], "formation_energy_with_fermi_level_at_valence_band_top_eV": {"+4": -3.65, "+3": -3.48, "+2": -2.93, "+1": -0.73, "0": 2.26, "-1": 6.32, "-2": 10.9, "-3": 16.11, "-4": 21.34}, "formation_energy_with_fermi_level_in_mid_gap_eV": 1.82, "growth_for_these_energies": {"favours_the_defect": "most", "chemical_potentials_from_elements_at_0_K_eV": {"Re": 0.0, "B": -1.72}, "in_equilibrium_with": ["the phases into which the crystal would decompose, in its place", "N₂ gas at 1000 K and 1 bar", "elemental Re", "solid BN from the Materials Project"]}, "unpaired_electrons": {"+4": 0, "+3": 1, "+2": 2, "+1": 1, "0": 0, "-1": null, "-2": 2}, "capture_of_a_carrier": {"charge_before": 2, "captures": "electron", "zero_phonon_line_eV": 2.88, "relaxation_energy_eV": 0.78, "mean_phonon_energy_meV": 90, "huang_rhys_factor": 8.6, "classical_barrier_to_nonradiative_capture_eV": 1.42, "emission_peak_if_radiative_eV": 2.11, "emission_width_at_300_K_eV": 0.64}}, "bader_charges": {"method": "Bader's partition of r²SCAN's density in our DFT code, on VASP's structures and spins, in units of e. They are usually much smaller than formal charges.", "by_the_cell's_charge": {"+4": {"guest": 2.42, "atom_that_it_replaces": 2.16, "nearest_neighbours": [{"element": "N", "count": 4, "mean_charge": -1.77, "in_the_perfect_crystal": -2.41}]}, "+3": {"guest": 2.21, "atom_that_it_replaces": 2.16, "nearest_neighbours": [{"element": "N", "count": 4, "mean_charge": -1.9, "in_the_perfect_crystal": -2.41}]}, "+2": {"guest": 2.0, "atom_that_it_replaces": 2.16, "nearest_neighbours": [{"element": "N", "count": 4, "mean_charge": -2.02, "in_the_perfect_crystal": -2.41}]}, "+1": {"guest": 1.67, "atom_that_it_replaces": 2.16, "nearest_neighbours": [{"element": "N", "count": 4, "mean_charge": -2.13, "in_the_perfect_crystal": -2.41}]}, "0": {"guest": 1.27, "atom_that_it_replaces": 2.16, "nearest_neighbours": [{"element": "N", "count": 4, "mean_charge": -2.21, "in_the_perfect_crystal": -2.41}]}, "−1": {"guest": 0.87, "atom_that_it_replaces": 2.16, "nearest_neighbours": [{"element": "N", "count": 5, "mean_charge": -2.32, "in_the_perfect_crystal": -2.43}]}, "−2": {"guest": 0.37, "atom_that_it_replaces": 2.16, "nearest_neighbours": [{"element": "Al", "count": 2, "mean_charge": 2.5, "in_the_perfect_crystal": 2.5}, {"element": "N", "count": 5, "mean_charge": -2.37, "in_the_perfect_crystal": -2.43}]}}}, "second_code": {"method": "Our DFT code repeated the stable states in r²SCAN as single points on VASP's structures and spins, with its own PAW files and its own energies of the elements. It then searched each for a lower electronic state, with the spin free and the atoms held. The structures, the band edges, any change in a larger supercell and any hydrogen-like estimate are taken from the first calculation, so those aren't checked.", "levels_above_valence_band": {"(+4/+3)": {"VASP_eV": 0.17, "dft_eV": 0.28, "difference_as_percent_of_the_gap": 2.2}, "(+3/+2)": {"VASP_eV": 0.55, "dft_eV": 0.64, "difference_as_percent_of_the_gap": 1.7}, "(+2/+1)": {"VASP_eV": 2.2, "dft_eV": 2.28, "difference_as_percent_of_the_gap": 1.6}, "(+1/0)": {"VASP_eV": 2.98, "dft_eV": 3.05, "difference_as_percent_of_the_gap": 1.4}, "(0/−1)": {"VASP_eV": 4.07, "dft_eV": 4.11, "difference_as_percent_of_the_gap": 0.9}, "(−1/−2)": {"VASP_eV": 4.58, "dft_eV": 4.59, "difference_as_percent_of_the_gap": 0.2}}, "formation_energy_from_the_elements_in_mid_gap": {"VASP_eV": 3.72, "dft_eV": 3.53, "difference_as_percent": -5.1}, "search_by_charge": {"+4": "It found no state more than 0.05 eV lower.", "+3": "It found no state more than 0.05 eV lower.", "+2": "It found no state more than 0.05 eV lower.", "+1": "It found no state more than 0.05 eV lower.", "0": "It found no state more than 0.05 eV lower.", "−1": "It found no state more than 0.05 eV lower.", "−2": "It found no state more than 0.05 eV lower."}}, "g0w0": {"method": "Our DFT code ran G₀W₀ from r²SCAN, without spin–orbit coupling, on the host's own cell, with a k-mesh of 3×3×3, and on the defect's closed shells, with the supercell's 96 sites and one k-point. A closed shell's quasiparticle gives the level with the atoms held, and our own code corrects that for the cell's size, taking its charge as a point. VASP's energy of the relaxation that follows is added where an electron leaves, and subtracted where one arrives. A level that takes several electrons at once is the mean of its steps. These levels weren't converged in the cell's size or checked against measurements, and a d or f level can depend strongly on the functional from which G₀W₀ starts.", "host's_gap_eV": 5.84, "levels": {"(+4/+3)": {"r²SCAN's_level_as_percent_of_HSE06's_gap": 3, "G₀W₀'s_level_above_its_valence_band_eV": 0.28, "as_percent_of_its_gap": 5, "steps": [{"from_charge": 4, "to_charge": 3, "G₀W₀'s_level_with_the_atoms_held_eV": 0.8, "r²SCAN's_relaxation_energy_eV": 0.69, "change_in_a_larger_supercell_eV": 0.17}]}, "(+1/0)": {"r²SCAN's_level_as_percent_of_HSE06's_gap": 59, "G₀W₀'s_level_above_its_valence_band_eV": 3.27, "as_percent_of_its_gap": 56, "steps": [{"from_charge": 0, "to_charge": 1, "G₀W₀'s_level_with_the_atoms_held_eV": 2.56, "r²SCAN's_relaxation_energy_eV": 0.7, "change_in_a_larger_supercell_eV": 0.01}]}, "(0/−1)": {"r²SCAN's_level_as_percent_of_HSE06's_gap": 80, "G₀W₀'s_level_above_its_valence_band_eV": 4.36, "as_percent_of_its_gap": 75, "steps": [{"from_charge": 0, "to_charge": -1, "G₀W₀'s_level_with_the_atoms_held_eV": 5.11, "r²SCAN's_relaxation_energy_eV": 0.7, "change_in_a_larger_supercell_eV": -0.05}]}}}}, "HSE06": {"method": {"name": "HSE06 supercell at one k-point, with the atoms relaxed from where r²SCAN left them after a search in PBEsol, and corrected for its size, with r²SCAN's changes of energy in a larger supercell of 240 atoms", "program": "Our DFT code, after the semilocal runs in VASP 6.6.1, with our own scripts for the search, the relaxations and the size correction", "known_error": "As it's run here, against 33 measured levels of 4d and 5d metals on a site (21 in Si or Ge), this method was 0.12 eV off on average, or 10% of the gap (32% at worst), and mostly too high, where guessing mid-gap is 26% off. Any that it didn't find in the gap (6) count as at its edge. That passed our mark. The tests of the method as it's run here weren't blind: the calculation, and our rules for which values count, were refined after results on those cases had been seen, though nothing was fitted to them."}, "values": {"host_band_gap_eV": 5.04, "stable_charges": [4, 3, 2, 1, 0, -1, -2], "transition_levels": [{"charges": "+4/+3", "above_valence_band_eV": 0.05, "below_conduction_band_eV": 4.99}, {"charges": "+3/+2", "above_valence_band_eV": 0.42, "below_conduction_band_eV": 4.63}, {"charges": "+2/+1", "above_valence_band_eV": 2.02, "below_conduction_band_eV": 3.02}, {"charges": "+1/0", "above_valence_band_eV": 2.87, "below_conduction_band_eV": 2.18}, {"charges": "0/-1", "above_valence_band_eV": 3.96, "below_conduction_band_eV": 1.08}, {"charges": "-1/-2", "above_valence_band_eV": 4.5, "below_conduction_band_eV": 0.55}], "capture_of_a_carrier": {"charge_before": 0, "captures": "hole", "zero_phonon_line_eV": 2.87, "relaxation_energy_eV": 0.69, "mean_phonon_energy_meV": 85, "huang_rhys_factor": 8.1, "classical_barrier_to_nonradiative_capture_eV": 1.72, "emission_peak_if_radiative_eV": 2.18, "emission_width_at_300_K_eV": 0.59}}}, "DD-RSH-CAM": {"method": {"name": "DD-RSH-CAM supercell at one k-point, with the atoms relaxed from where r²SCAN left them after a search in PBEsol, and corrected for its size, with r²SCAN's changes of energy in a larger supercell of 240 atoms", "program": "Our DFT code, after the semilocal runs in VASP 6.6.1, with our own scripts for the search, the relaxations and the size correction", "known_error": "As it's run here, against 31 measured levels of 4d and 5d metals on a site (21 in Si or Ge), this method was 0.17 eV off on average, or 13% of the gap (32% at worst), and mostly too high, where guessing mid-gap is 25% off. Any that it didn't find in the gap (6) count as at its edge. That passed our mark. It gave no value for 2 more. The tests of the method as it's run here weren't blind: the calculation, and our rules for which values count, were refined after results on those cases had been seen, though nothing was fitted to them."}, "values": {"host_band_gap_eV": 5.89, "stable_charges": [4, 3, 2, 1, 0, -1, -2, -4], "transition_levels": [{"charges": "+4/+3", "above_valence_band_eV": 0.45, "below_conduction_band_eV": 5.44}, {"charges": "+3/+2", "above_valence_band_eV": 0.75, "below_conduction_band_eV": 5.14}, {"charges": "+2/+1", "above_valence_band_eV": 2.56, "below_conduction_band_eV": 3.33}, {"charges": "+1/0", "above_valence_band_eV": 3.41, "below_conduction_band_eV": 2.49}, {"charges": "0/-1", "above_valence_band_eV": 4.41, "below_conduction_band_eV": 1.48}, {"charges": "-1/-2", "above_valence_band_eV": 5.17, "below_conduction_band_eV": 0.73}, {"charges": "-2/-4", "above_valence_band_eV": 5.82, "below_conduction_band_eV": 0.07}], "capture_of_a_carrier": {"charge_before": 2, "captures": "electron", "zero_phonon_line_eV": 3.33, "relaxation_energy_eV": 0.79, "mean_phonon_energy_meV": 91, "huang_rhys_factor": 8.7, "classical_barrier_to_nonradiative_capture_eV": 2.04, "emission_peak_if_radiative_eV": 2.54, "emission_width_at_300_K_eV": 0.65}}}}, "agreement": "The functionals r²SCAN, HSE06 and DD-RSH-CAM agree that this defect can turn positive (a donor level) or negative (an acceptor level), but not on its charges: in r²SCAN and HSE06 it is stable at a charge of +4, +3, +2, +1, 0, −1 and −2; in DD-RSH-CAM at +4, +3, +2, +1, 0, −1, −2 and −4. A level counts here however deep it is, and needn't dope the crystal. Of the levels that can be compared, (+4/+3) differs most: r²SCAN, HSE06 and DD-RSH-CAM put it 3%, 1% and 8% of the way up their gaps, and differ by 7% of the gap. These results aren't independent: the hybrids start from r²SCAN's structures and spins, or from each other's, and try no other charge, and r²SCAN takes HSE06's band edges. At a charge of −1 their spins differ, with a net moment of 1 μB in r²SCAN, 3 μB in HSE06 and 3 μB in DD-RSH-CAM.", "formation_energy_from_the_elements_in_mid_gap": {"about": "The guest comes from its element at 0 K, and any atom that it replaces returns to its own, so no compound limits their chemical potentials. The Fermi level is in the middle of HSE06's gap, and each method has its own lowest charge there. The elements have r²SCAN's structures and magnetic orders in each method, but for weak moments and moves worth under 0.05 eV, and any change that r²SCAN found in a larger supercell is added in each. Unless it's noted otherwise, the r²SCAN and rev-vdW-DF2 values are VASP's, shifted by our DFT code's difference from it on single points in r²SCAN. The HSE06 value comes from the same code and supercells as its levels, with no dispersion forces. The rev-vdW-DF2 value comes from single points in VASP on r²SCAN's structures and spins, at each charge within 0.5 eV of the lowest in r²SCAN. HSE06's and rev-vdW-DF2's formation energies haven't been checked against measurements. HSE06's value rests on elemental Re, and a hybrid is poorly suited to a metal with partly filled d bands.", "r²SCAN": {"program": "VASP, shifted towards our DFT code", "charge": 1, "energy_eV": 3.53}, "HSE06": {"program": "our DFT code", "charge": 1, "energy_eV": 3.44, "by_charge_with_fermi_level_at_valence_band_top_eV": {"+4": -1.58, "+3": -1.52, "+2": -1.1, "+1": 0.92, "0": 3.79, "−1": 7.75, "−2": 12.25}}, "rev-vdW-DF2": {"program": "VASP, shifted towards our DFT code", "charge": 1, "energy_eV": 3.99}, "agreement": {"on_the_sign": "they agree", "spread_eV": 0.55, "spread_as_percent_of_the_mean_size": 15}}, "explaining_quantities": {"about": "These are for the first supercell, and the charges that came out stable, except those whose energy is only an estimate. Each functional relaxes from the last one's structure, and stops once it's predicted to gain under 8 meV more (16 in r²SCAN, after its first step), so distances may be a few hundredths of an Å off its own minimum, or still the last one's. One k-point can split bonds that should be equal, by as much as 6% for a soft centre in a narrow gap, and so a splitting of that size doesn't show a real distortion. A guest's move off its site may be false too. Orbitals are Kohn–Sham ones at the supercell's one k-point, which misses the band edges, and count from that functional's own valence-band top with no correction for the cell's charge, so they aren't transition levels. The nearest atoms needn't all be bonded.", "host_band_edges_on_r²SCAN's_structure_with_the_mean_potentials_aligned": {"r²SCAN": {"valence_band_top_eV": 0.0, "conduction_band_bottom_eV": 4.35}, "HSE06": {"valence_band_top_eV": -0.65, "conduction_band_bottom_eV": 4.43}}, "host_static_permittivity_in_r²SCAN_principal_values": [8.9, 9.5, 9.6], "r²SCAN": {"moments_and_shares": "within VASP's atomic spheres", "nearest_atoms_of_the_replaced_atom_Å": {"N": [1.63, 1.68, 1.71, 1.71]}, "by_charge": {"+4": {"nearest_atoms_Å": {"N": [1.83, 1.84, 1.85, 1.85]}, "guest_off_its_site_Å": 0.13, "largest_move_of_a_host_atom_Å": 0.21, "the_cell's_moment_μB": 0, "highest_filled_orbital": {"eV": -0.3, "percent_on_the_guest": 0}, "lowest_empty_orbital": {"eV": 0.79, "percent_on_the_guest": 62}}, "+3": {"nearest_atoms_Å": {"N": [1.86, 1.9, 1.9, 1.91]}, "guest_off_its_site_Å": 0.18, "largest_move_of_a_host_atom_Å": 0.24, "the_cell's_moment_μB": 1, "moment_on_the_guest_μB": 0.73, "highest_filled_orbital": {"eV": 0.41, "percent_on_the_guest": 60}, "lowest_empty_orbital": {"eV": 0.88, "percent_on_the_guest": 63}}, "+2": {"nearest_atoms_Å": {"N": [1.93, 1.92, 1.93, 1.99]}, "guest_off_its_site_Å": 0.23, "largest_move_of_a_host_atom_Å": 0.29, "the_cell's_moment_μB": 2, "moment_on_the_guest_μB": 1.5, "highest_filled_orbital": {"eV": 0.61, "percent_on_the_guest": 62}, "lowest_empty_orbital": {"eV": 2.24, "percent_on_the_guest": 76}}, "+1": {"nearest_atoms_Å": {"N": [1.93, 1.96, 2.03, 2.12]}, "guest_off_its_site_Å": 0.36, "largest_move_of_a_host_atom_Å": 0.37, "the_cell's_moment_μB": 1, "moment_on_the_guest_μB": 0.8, "highest_filled_orbital": {"eV": 1.9, "percent_on_the_guest": 77}, "lowest_empty_orbital": {"eV": 2.69, "percent_on_the_guest": 79}}, "0": {"nearest_atoms_Å": {"N": [2.03, 2.03, 2.03, 2.22, 2.54]}, "guest_off_its_site_Å": 0.44, "largest_move_of_a_host_atom_Å": 0.43, "the_cell's_moment_μB": 0, "highest_filled_orbital": {"eV": 2.34, "percent_on_the_guest": 80}, "lowest_empty_orbital": {"eV": 3.58, "percent_on_the_guest": 72}}, "-1": {"is_settled": false, "nearest_atoms_Å": {"N": [2.1, 2.16, 2.17, 2.26, 2.53]}, "guest_off_its_site_Å": 0.48, "largest_move_of_a_host_atom_Å": 0.6, "the_cell's_moment_μB": 1, "moment_on_the_guest_μB": 0.68, "highest_filled_orbital": {"eV": 2.9, "percent_on_the_guest": 73}, "lowest_empty_orbital": {"eV": 3.74, "percent_on_the_guest": 75}}, "-2": {"nearest_atoms_Å": {"N": [2.21, 2.22, 2.29, 2.3, 2.52], "Al": [2.67, 2.68, 2.69]}, "guest_off_its_site_Å": 0.53, "largest_move_of_a_host_atom_Å": 0.68, "the_cell's_moment_μB": 2, "moment_on_the_guest_μB": 1.32, "highest_filled_orbital": {"eV": 3.11, "percent_on_the_guest": 76}, "lowest_empty_orbital": {"eV": 4.57, "percent_on_the_guest": 74}}}}, "HSE06": {"moments_and_shares": "Hirshfeld's and Voronoi's, in our DFT code", "nearest_atoms_of_the_replaced_atom_Å": {"N": [1.63, 1.68, 1.71, 1.71]}, "by_charge": {"+4": {"nearest_atoms_Å": {"N": [1.81, 1.82, 1.83, 1.83]}, "guest_off_its_site_Å": 0.12, "largest_move_of_a_host_atom_Å": 0.22, "the_cell's_moment_μB": 0, "highest_filled_orbital": {"eV": -0.32, "percent_on_the_guest": 0}, "lowest_empty_orbital": {"eV": 1.81, "percent_on_the_guest": 45}}, "+3": {"nearest_atoms_Å": {"N": [1.84, 1.88, 1.88, 1.89]}, "guest_off_its_site_Å": 0.17, "largest_move_of_a_host_atom_Å": 0.23, "the_cell's_moment_μB": 1, "moment_on_the_guest_μB": 0.65, "highest_filled_orbital": {"eV": 0.42, "percent_on_the_guest": 41}, "lowest_empty_orbital": {"eV": 1.93, "percent_on_the_guest": 48}}, "+2": {"nearest_atoms_Å": {"N": [1.91, 1.92, 1.92, 1.98]}, "guest_off_its_site_Å": 0.25, "largest_move_of_a_host_atom_Å": 0.29, "the_cell's_moment_μB": 2, "moment_on_the_guest_μB": 1.37, "highest_filled_orbital": {"eV": 0.57, "percent_on_the_guest": 44}, "lowest_empty_orbital": {"eV": 3.25, "percent_on_the_guest": 56}}, "+1": {"nearest_atoms_Å": {"N": [1.93, 1.95, 2.01, 2.11]}, "guest_off_its_site_Å": 0.38, "largest_move_of_a_host_atom_Å": 0.37, "the_cell's_moment_μB": 1, "moment_on_the_guest_μB": 0.73, "highest_filled_orbital": {"eV": 1.85, "percent_on_the_guest": 58}, "lowest_empty_orbital": {"eV": 3.76, "percent_on_the_guest": 58}}, "0": {"nearest_atoms_Å": {"N": [2.02, 2.02, 2.02, 2.22, 2.5]}, "guest_off_its_site_Å": 0.45, "largest_move_of_a_host_atom_Å": 0.42, "the_cell's_moment_μB": 0, "highest_filled_orbital": {"eV": 2.35, "percent_on_the_guest": 60}, "lowest_empty_orbital": {"eV": 4.62, "percent_on_the_guest": 44}}, "-1": {"nearest_atoms_Å": {"N": [2.1, 2.1, 2.17, 2.27, 2.55]}, "guest_off_its_site_Å": 0.4, "largest_move_of_a_host_atom_Å": 0.56, "the_cell's_moment_μB": 3, "moment_on_the_guest_μB": 2.06, "highest_filled_orbital": {"eV": 2.92, "percent_on_the_guest": 63}, "lowest_empty_orbital": {"eV": 4.84, "percent_on_the_guest": 57}}, "-2": {"nearest_atoms_Å": {"N": [2.21, 2.21, 2.26, 2.29, 2.5], "Al": [2.68, 2.7, 2.71]}, "guest_off_its_site_Å": 0.51, "largest_move_of_a_host_atom_Å": 0.67, "the_cell's_moment_μB": 2, "moment_on_the_guest_μB": 1.33, "highest_filled_orbital": {"eV": 3.28, "percent_on_the_guest": 51}, "lowest_empty_orbital": {"eV": 5.58, "percent_on_the_guest": 39}}}}, "DD-RSH-CAM": {"moments_and_shares": "Hirshfeld's and Voronoi's, in our DFT code", "nearest_atoms_of_the_replaced_atom_Å": {"N": [1.63, 1.68, 1.71, 1.71]}, "by_charge": {"+4": {"nearest_atoms_Å": {"N": [1.8, 1.81, 1.82, 1.82]}, "guest_off_its_site_Å": 0.1, "largest_move_of_a_host_atom_Å": 0.22, "the_cell's_moment_μB": 0, "highest_filled_orbital": {"eV": -0.34, "percent_on_the_guest": 0}, "lowest_empty_orbital": {"eV": 2.76, "percent_on_the_guest": 45}}, "+3": {"nearest_atoms_Å": {"N": [1.84, 1.87, 1.88, 1.88]}, "guest_off_its_site_Å": 0.15, "largest_move_of_a_host_atom_Å": 0.21, "the_cell's_moment_μB": 1, "moment_on_the_guest_μB": 0.69, "highest_filled_orbital": {"eV": 0.27, "percent_on_the_guest": 38}, "lowest_empty_orbital": {"eV": 2.82, "percent_on_the_guest": 47}}, "+2": {"nearest_atoms_Å": {"N": [1.91, 1.92, 1.92, 1.98]}, "guest_off_its_site_Å": 0.23, "largest_move_of_a_host_atom_Å": 0.28, "the_cell's_moment_μB": 2, "moment_on_the_guest_μB": 1.43, "highest_filled_orbital": {"eV": 0.36, "percent_on_the_guest": 40}, "lowest_empty_orbital": {"eV": 4.33, "percent_on_the_guest": 55}}, "+1": {"nearest_atoms_Å": {"N": [1.93, 1.95, 2.01, 2.11]}, "guest_off_its_site_Å": 0.36, "largest_move_of_a_host_atom_Å": 0.36, "the_cell's_moment_μB": 1, "moment_on_the_guest_μB": 0.76, "highest_filled_orbital": {"eV": 1.81, "percent_on_the_guest": 57}, "lowest_empty_orbital": {"eV": 4.85, "percent_on_the_guest": 57}}, "0": {"nearest_atoms_Å": {"N": [2.02, 2.02, 2.02, 2.22, 2.52]}, "guest_off_its_site_Å": 0.42, "largest_move_of_a_host_atom_Å": 0.42, "the_cell's_moment_μB": 0, "highest_filled_orbital": {"eV": 2.31, "percent_on_the_guest": 61}, "lowest_empty_orbital": {"eV": 5.63, "percent_on_the_guest": 43}}, "-1": {"nearest_atoms_Å": {"N": [2.11, 2.11, 2.18, 2.29, 2.56]}, "guest_off_its_site_Å": 0.39, "largest_move_of_a_host_atom_Å": 0.57, "the_cell's_moment_μB": 3, "moment_on_the_guest_μB": 2.15, "highest_filled_orbital": {"eV": 3.04, "percent_on_the_guest": 65}, "lowest_empty_orbital": {"eV": 6.0, "percent_on_the_guest": 55}}, "-2": {"nearest_atoms_Å": {"N": [2.22, 2.22, 2.27, 2.3, 2.5], "Al": [2.7, 2.71, 2.72]}, "guest_off_its_site_Å": 0.5, "largest_move_of_a_host_atom_Å": 0.67, "the_cell's_moment_μB": 2, "moment_on_the_guest_μB": 1.39, "highest_filled_orbital": {"eV": 3.37, "percent_on_the_guest": 51}, "lowest_empty_orbital": {"eV": 6.66, "percent_on_the_guest": 33}}, "-4": {"nearest_atoms_Å": {"N": [2.18, 2.26, 2.26, 2.63], "Al": [2.57]}, "guest_off_its_site_Å": 0.39, "largest_move_of_a_host_atom_Å": 1.9, "the_cell's_moment_μB": 2, "moment_on_the_guest_μB": 1.5, "highest_filled_orbital": {"eV": 3.02, "percent_on_the_guest": 34}, "lowest_empty_orbital": {"eV": 5.92, "percent_on_the_guest": 47}}}}}, "structure": {"host": {"relaxed_in": "r²SCAN", "relaxed_by": "our DFT code", "cell": {"a": 9.766, "b": 6.092, "c": 7.183, "beta": 132.7}, "sites": [["Al", "2a", 0, 0, 0], ["Al", "2a", 0.0951, 0, 0.6771], ["Al", "2a", 0.5158, 0, 0.004], ["Al", "4b", 0.2637, 0.2519, 0.5113], ["Al", "4b", 0.3422, 0.2447, 0.1726], ["B", "2a", 0.5887, 0, 0.6741], ["N", "2a", 0.3234, 0, 0.0039], ["N", "2a", 0.4203, 0, 0.671], ["N", "2a", 0.7938, 0, 0.9766], ["N", "2a", 0.9055, 0, 0.6749], ["N", "4b", 0.0727, 0.2707, 0.5221], ["N", "4b", 0.1504, 0.2458, 0.1743]], "starting_structure": "an ordered model of a disordered alloy, made by putting other elements into a structure from the Materials Project or the Crystallography Open Database and relaxing it with the learned potential PET-OMat"}, "defect_in_r²SCAN": {"supercell_vectors_Å": [[9.766, 0.0, 0.005], [4.883, -9.137, 0.003], [-0.018, 0.0, -10.558]], "the_16_nearest_atoms_from_the_guest_by_charge_Å": {"+4": [["N", -1.83, 0.0, -0.01], ["N", 0.45, 0.0, 1.78], ["N", 0.51, -1.55, -0.88], ["N", 0.5, 1.55, -0.88], ["N", 2.85, 0.0, 0.02], ["Al", 2.45, 0.0, 1.82], ["Al", 2.56, -1.58, -0.88], ["Al", 2.56, 1.59, -0.88], ["Al", -2.56, 0.0, 1.88], ["Al", -0.13, 1.55, -2.81], ["Al", -0.13, -1.55, -2.81], ["Al", -0.12, -3.21, 0.07], ["Al", -0.12, 3.21, 0.07], ["Al", -2.64, 1.65, -0.93], ["Al", -2.64, -1.65, -0.93], ["Al", -0.11, -1.68, 2.78]], "+3": [["N", 0.39, -0.01, 1.82], ["N", 0.49, 1.57, -0.95], ["N", -1.9, 0.0, -0.03], ["N", 0.5, -1.58, -0.94], ["N", 2.78, 0.0, 0.0], ["Al", 2.39, 0.0, 1.8], ["Al", 2.48, 1.59, -0.92], ["Al", 2.47, -1.59, -0.92], ["Al", -2.59, 0.0, 1.82], ["Al", -0.15, 3.18, 0.02], ["Al", -0.15, -3.18, 0.02], ["Al", -0.17, 1.54, -2.81], ["Al", -0.17, -1.55, -2.8], ["Al", -0.16, 1.66, 2.75], ["Al", -0.16, -1.67, 2.74], ["Al", -2.65, 1.6, -0.92]], "+2": [["N", 0.37, 0.0, 1.89], ["N", 0.45, 1.63, -0.91], ["N", 0.45, -1.64, -0.91], ["N", -1.99, 0.0, 0.01], ["N", 2.69, 0.0, 0.03], ["Al", 2.3, 0.0, 1.86], ["Al", 2.39, -1.61, -0.89], ["Al", 2.39, 1.61, -0.89], ["Al", -0.22, 1.55, -2.74], ["Al", -0.22, -1.56, -2.74], ["Al", -0.2, 3.17, 0.05], ["Al", -0.2, -3.17, 0.05], ["Al", -2.62, 0.0, 1.82], ["Al", -0.21, -1.63, 2.76], ["Al", -0.21, 1.63, 2.76], ["Al", -2.69, 1.57, -0.87]], "+1": [["N", 0.35, 1.69, -0.87], ["N", 0.35, -1.73, -0.86], ["N", 0.26, -0.02, 2.01], ["N", -2.12, -0.02, 0.08], ["N", 2.57, -0.02, 0.1], ["Al", 2.14, -0.02, 1.93], ["Al", 2.27, 1.59, -0.82], ["Al", 2.26, -1.63, -0.82], ["Al", -0.34, 1.54, -2.65], ["Al", -0.33, -1.58, -2.64], ["Al", -0.32, 3.15, 0.12], ["Al", -0.32, -3.18, 0.12], ["Al", -0.33, 1.58, 2.83], ["Al", -2.79, 1.52, -0.77], ["Al", -0.33, -1.62, 2.83], ["Al", -2.79, -1.56, -0.77]], "0": [["N", 0.28, 1.75, -0.98], ["N", 0.28, -1.75, -0.98], ["N", 0.17, 0.0, 2.03], ["N", -2.22, 0.0, 0.01], ["N", 2.54, 0.0, 0.02], ["Al", 2.02, 0.0, 1.84], ["Al", 2.14, -1.6, -0.89], ["Al", 2.14, 1.6, -0.89], ["Al", -0.42, 1.56, -2.71], ["Al", -0.42, -1.56, -2.71], ["Al", -0.41, 3.15, 0.03], ["Al", -0.41, -3.16, 0.03], ["Al", -0.42, 1.6, 2.76], ["Al", -0.42, -1.61, 2.76], ["Al", -2.79, 0.0, 1.78], ["Al", -2.85, 1.53, -0.83]], "-1, not settled": [["N", 0.27, -1.82, -1.01], ["N", 0.26, 1.92, -0.95], ["N", 0.13, 0.1, 2.17], ["N", -2.26, 0.06, 0.06], ["N", 2.52, 0.06, 0.06], ["Al", 1.96, 0.09, 1.88], ["Al", 2.09, -1.53, -0.85], ["Al", 2.08, 1.66, -0.83], ["Al", -0.44, -1.48, -2.66], ["Al", -0.43, 1.61, -2.62], ["Al", -0.43, -3.11, 0.07], ["Al", -0.44, -1.51, 2.8], ["Al", -0.43, 3.23, 0.09], ["Al", -0.44, 1.69, 2.81], ["Al", -2.87, -1.46, -0.79], ["Al", -2.8, 0.08, 1.82]], "-2": [["N", 0.24, -1.96, -0.98], ["N", 0.24, 1.98, -0.97], ["N", 0.09, 0.03, 2.28], ["N", -2.3, 0.02, 0.1], ["N", 2.52, 0.02, 0.11], ["Al", 2.02, -1.56, -0.79], ["Al", 1.89, 0.02, 1.9], ["Al", 2.02, 1.6, -0.79], ["Al", -0.47, -1.51, -2.58], ["Al", -0.47, 1.55, -2.57], ["Al", -0.47, -3.15, 0.14], ["Al", -0.47, 3.19, 0.14], ["Al", -0.48, -1.58, 2.83], ["Al", -0.49, 1.63, 2.84], ["Al", -2.89, -1.51, -0.73], ["Al", -2.89, 1.55, -0.73]]}}}, "notes": {"on all the methods": ["Charges from +4 to −4 were calculated, in a supercell of 96 atoms whose images lie 9.8 Å apart. There, at one mean-value k-point, away from Γ, VASP relaxed 125 defect structures with PBEsol, and then, with r²SCAN, the best at each charge that the defect held. A relaxation stops, often at its first step in the second functional, once it is predicted to gain under 4 meV more in the first or 8 meV in the second (16 after its first step), and that gain is counted. One that runs out of steps may have up to 50 meV left. The size correction (after Kumagai and Oba) uses a static permittivity of 8.9 to 9.6 by axis. Of the structures in PBEsol, 68 began from random distortions, at charges of +4, +3, +2, +1, 0, −1, −2, −3 and −4. Where PBEsol left other forms near the best there, the lowest few were relaxed in r²SCAN too. Last, six in PBEsol began from the best structure of a nearby charge. That stage found no clearly lower state that is counted.", "Only the nearest neighbours are listed, so longer bonds may be left out.", "Every value leaves out spin–orbit coupling, which in r²SCAN hardly changes the host's gap. It is strong in the 5d shell of Re, so any level or spin that involves that shell is less sure.", "The host was relaxed with its symmetry kept. On a coarser k-mesh that both codes took, VASP's gap with the supercell's PAW files differs from our DFT code's in HSE06 by −0.005 eV (−0.1%), and in DD-RSH-CAM by −0.019 eV (−0.3%).", "DD-RSH-CAM's share of exact exchange comes from the electronic permittivity in r²SCAN, and wasn't made self-consistent. Fitted to the screening in the random-phase approximation on r²SCAN's bands, its inverse range is 1.45 Å⁻¹.", "The search can still miss a lower structure. In 91 settled defects of a random sample, twelve further random starting structures at each charge that they held lowered the least energy at some Fermi level by over 0.1 eV in 11, in r²SCAN's first supercell. The median of those falls was 0.4 eV (17% of the gap), and the largest 1.9 eV. Counting unstable charges too, 27 of 424 states fell by over 0.1 eV. This record's values include no such further random structures.", "To scale any error here, 0.1 eV is 2% of this crystal's gap in HSE06. The tests and other runs of ours that the methods' notes cite mostly used earlier builds of the programs."], "on r²SCAN": ["Aligned by the mean electrostatic potential, HSE06's valence-band top lies 0.65 eV below r²SCAN's, and its conduction-band bottom 0.08 eV above r²SCAN's, whose gap is 4.35 eV with the supercell's settings. Unless it is said below, a deep level stays put while those edges move, so its depth changes by that edge's shift.", "With r²SCAN, VASP also relaxed the states that are stable or nearly so in a larger supercell, of 240 atoms whose images lie 14.4 Å apart, and corrected them likewise. That changed their energies by −0.39 eV at +4, −0.22 eV at +3, −0.13 eV at +2, −0.08 eV at +1, −0.07 eV at 0, −0.13 eV at −1, −0.21 eV at −2, +0.13 eV at −3 and +0.38 eV at −4. The results include those changes, while the structures and the relaxation that follows a capture are the first cell's. Any other charge takes the change of the nearest one that was repeated. Counting from the valence-band top, the first cell alone gave (+3/+2) at 0.46 eV; (+2/+1) at 2.15 eV; (+1/0) at 2.97 eV; (0/−1) at 4.12 eV; (−1/−2) at 4.66 eV; (−2/−3) at 4.87 eV; (−3/−4) at 4.99 eV. A still larger cell might move (+4/+3) by up to as much again, either way.", "At a charge of +4, it has 4 N at 1.84 Å, where B had 4 N at 1.63 to 1.71 Å. At a charge of +3, with one unpaired electron and 80% of the atoms' spin on one Re, it has 4 N at 1.86 to 1.91 Å, where B had 4 N at 1.63 to 1.71 Å. At a charge of +2, with two unpaired electrons and 81% of the atoms' spin on one Re, it has 4 N at 1.92 to 1.99 Å, where B had 4 N at 1.63 to 1.71 Å. At a charge of +1, with one unpaired electron and 85% of the atoms' spin on one Re, it has 4 N at 1.93 to 2.12 Å, where B had 4 N at 1.63 to 1.71 Å, and lies 0.4 Å off the site. At a charge of 0, it has 4 N at 2.03 to 2.22 Å, where B had 4 N at 1.63 to 1.71 Å, and lies 0.4 Å off the site.", "These energies put the crystal 135 meV per atom above its competing phases of other formulas, so it is taken as level with them, which narrows the chemical potentials' range or fixes them.", "At a charge of +2 the defect can capture an electron from the conduction-band bottom, which frees 2.88 eV. The atoms then move, by 2.0 amu^½ Å in mass-weighted distance, and give 0.78 eV to phonons, so the emission peaks at 2.11 eV. Of that relaxation, 0.26 eV is the correction for the cell's size, mostly for the ions' polarisation beyond it. The motion and its forces are only those within the cell. By the forces that set off that motion, the phonons' mean energy is 90 meV, and so the Huang–Rhys factor is 8.6. That makes the band 0.63 eV wide at half its height in the cold, and 0.64 eV at 300 K. The two states' parabolas cross 1.4 eV up, which is the classical barrier to capture without light. Any error in HSE06's gap passes into these energies. Stiff modes rule the phonons' mean energy, so the Huang–Rhys factor is a lower bound. This isn't the light of a transition within Re's own d or f shells, which wasn't calculated. The electron is taken from its band's edge, though by this method it first traps itself in this crystal, by perhaps 0.32 eV, which would lower the zero-phonon line by as much. In our tests of an earlier version of this method in GaN, emission peaks were 0.15 to 0.9 eV too low, or 4 to 26% of its gap.", "Where Re has a partly filled d or f shell, its levels are less sure, since r²SCAN misplaces such a shell. The spin isn't settled, since in the first supercell, with three unpaired electrons the charge of −1 lies only about 0.02 eV higher than with one. That near the valence-band top, and at so high a charge, (+4/+3) may not lie in the gap at all, given the error of the correction for the cell's size.", "N₂ is taken as no richer than at 1000 K and 1 bar, and all else is at 0 K. With the Fermi level less than 1.46 eV above the valence-band top its energy is below zero, so it would form until it had pushed the Fermi level back. No growth is in equilibrium with so unstable a crystal. ", "The size correction reaches 4.0 eV in the first supercell, so the energy at a charge of +4, +3 and −4 is less sure. The level (+4/+3) lies inside r²SCAN's own valence band, and would leave the gap if it moved with that edge to HSE06's. The level (+3/+2) lies inside r²SCAN's own valence band, and would leave the gap if it moved with that edge to HSE06's. Its structure at a charge of −1 and −2 isn't described here, and may differ by bonds that are broken or made. HSE06 often makes so wide a gap too narrow, by a few tenths of an eV or, in the widest, by over 2 eV, so levels may lie further from one edge or both than is given, and one just inside the true gap may be missed. The edges' error also passes into the formation energies of charged states, and of those with a shallow or localised carrier.", "The chemical potentials rest on energies at 0 K in r²SCAN, by our DFT code, of the elements, the host and any competing phases, each relaxed within its symmetry and searched for lower magnetic states in small cells. Those phases were picked from lists of known and predicted crystals by earlier calculations and learned potentials' estimates, so one may have been missed. Unmeasured cells that seem to be only the host with a little of the guest weren't counted."], "on HSE06": ["Our DFT code then relaxed the perfect cell and 13 of the defect's structures in HSE06, on the same lattice. The perfect cell's atoms moved by up to 0.01 Å, which gained 0.01 eV, and the defect's structures were given the same moves beforehand. The valence-band top and the gap of 5.04 eV are HSE06's by our DFT code for the crystal's own cell, whose atoms were relaxed likewise, but on a k-mesh and with its symmetry kept. That narrowed the gap by 0.04 eV.", "At each structure's end our DFT code searched for a lower electronic state, with the net spin free. The atoms were held in that search, so it can miss a state that is lower only once they have moved. For the states that count it found none more than 0.03 eV lower.", "With r²SCAN, VASP also relaxed the states that are stable or nearly so in a larger supercell, of 240 atoms whose images lie 14.4 Å apart, and corrected them likewise. That changed their energies by −0.39 eV at +4, −0.22 eV at +3, −0.13 eV at +2, −0.08 eV at +1, −0.07 eV at 0, −0.13 eV at −1, −0.21 eV at −2, +0.13 eV at −3 and +0.38 eV at −4. HSE06 wasn't run in that cell, and its energies at those charges are given the same changes. A still larger cell might move a level by up to as much again, either way. Any other charge takes the change of the nearest one that was repeated.", "As the Fermi level rises through the gap, the defect's charge goes from +4 to +3, then +2, then +1, then 0, then −1, then −2. (+4/+3) lies 0.05 eV above the valence-band top and 4.99 eV below the conduction-band bottom. (+3/+2) lies 0.42 eV above the valence-band top and 4.63 eV below the conduction-band bottom. (+2/+1) lies 2.02 eV above the valence-band top and 3.02 eV below the conduction-band bottom. (+1/0) lies 2.87 eV above the valence-band top and 2.18 eV below the conduction-band bottom. (0/−1) lies 3.96 eV above the valence-band top and 1.08 eV below the conduction-band bottom. (−1/−2) lies 4.50 eV above the valence-band top and 0.55 eV below the conduction-band bottom.", "Counting from the valence-band top, the study from r²SCAN's energies, in HSE06's gap of 5.08 eV on r²SCAN's structure, has (+4/+3) at 0.17 eV; (+3/+2) at 0.55 eV; (+2/+1) at 2.20 eV; (+1/0) at 2.98 eV; (0/−1) at 4.07 eV; (−1/−2) at 4.58 eV.", "At a charge of +4, it has 4 N at 1.82 Å, where B had 4 N at 1.63 to 1.71 Å. At a charge of +3, with one unpaired electron and 65% of the atoms' spin on one Re, it has 4 N at 1.84 to 1.89 Å, where B had 4 N at 1.63 to 1.71 Å. At a charge of +2, with two unpaired electrons and 68% of the atoms' spin on one Re, it has 4 N at 1.91 to 1.98 Å, where B had 4 N at 1.63 to 1.71 Å. At a charge of +1, with one unpaired electron and 73% of the atoms' spin on one Re, it has 4 N at 1.93 to 2.11 Å, where B had 4 N at 1.63 to 1.71 Å, and lies 0.4 Å off the site. At a charge of 0, it has 4 N at 2.02 to 2.22 Å, where B had 4 N at 1.63 to 1.71 Å, and lies 0.4 Å off the site.", "The defect's own relaxation in HSE06 gained 0.04 eV at +4, 0.03 eV at +3, 0.02 eV at +2, 0.02 eV at +1, 0.02 eV at 0, 0.02 eV at −1, 0.02 eV at −2, 0.02 eV at −3 and 0.02 eV at −4.", "At a charge of 0 the defect can capture a hole from the valence-band top, which frees 2.87 eV. The atoms then move, by 1.6 amu^½ Å in mass-weighted distance, and give 0.69 eV to phonons, so the emission peaks at 2.18 eV. Of that relaxation, 0.24 eV is the correction for the cell's size, mostly for the ions' polarisation beyond it. The motion and its forces are only those within the cell. By the forces that set off that motion, the phonons' mean energy is 85 meV, and so the Huang–Rhys factor is 8.1. That makes the band 0.57 eV wide at half its height in the cold, and 0.59 eV at 300 K. The two states' parabolas cross 1.7 eV up, which is the classical barrier to capture without light. Any error in HSE06's gap passes into these energies. Stiff modes rule the phonons' mean energy, so the Huang–Rhys factor is a lower bound. This isn't the light of a transition within Re's own d or f shells, which wasn't calculated. This hybrid's light, as it's calculated here, wasn't checked against measurement.", "Where Re has a partly filled d or f shell, its levels are less sure, since its starting structures and spins come from semilocal functionals, and a hybrid too can misplace such a shell. That near the valence-band top, and at so high a charge, (+4/+3) may not lie in the gap at all, given the error of the correction for the cell's size.", "HSE06 often makes so wide a gap too narrow, by a few tenths of an eV or, in the widest, by over 2 eV, so levels may lie further from one edge or both than is given, and one just inside the true gap may be missed."], "on DD-RSH-CAM": ["Our DFT code then relaxed the perfect cell and 13 of the defect's structures in DD-RSH-CAM, on the same lattice. The perfect cell's atoms hardly moved. The valence-band top and the gap of 5.89 eV are DD-RSH-CAM's by our DFT code for the crystal's own cell, whose atoms were relaxed likewise, but on a k-mesh and with its symmetry kept. That hardly changed the gap. DD-RSH-CAM's share of exact exchange falls from 100% at short range to 23% at long range, which is the inverse of the crystal's electronic permittivity, and is half way between at 0.3 Å.", "At each structure's end our DFT code searched for a lower electronic state, with the net spin free. The atoms were held in that search, so it can miss a state that is lower only once they have moved. For the states that count it found none more than 0.03 eV lower.", "With r²SCAN, VASP also relaxed the states that are stable or nearly so in a larger supercell, of 240 atoms whose images lie 14.4 Å apart, and corrected them likewise. That changed their energies by −0.39 eV at +4, −0.22 eV at +3, −0.13 eV at +2, −0.08 eV at +1, −0.07 eV at 0, −0.13 eV at −1, −0.21 eV at −2, +0.13 eV at −3 and +0.38 eV at −4. DD-RSH-CAM wasn't run in that cell, and its energies at those charges are given the same changes. A still larger cell might move a level by up to as much again, either way. Any other charge takes the change of the nearest one that was repeated.", "As the Fermi level rises through the gap, the defect's charge goes from +4 to +3, then +2, then +1, then 0, then −1, then −2, then −4. (+4/+3) lies 0.45 eV above the valence-band top and 5.44 eV below the conduction-band bottom. (+3/+2) lies 0.75 eV above the valence-band top and 5.14 eV below the conduction-band bottom. (+2/+1) lies 2.56 eV above the valence-band top and 3.33 eV below the conduction-band bottom. (+1/0) lies 3.41 eV above the valence-band top and 2.49 eV below the conduction-band bottom. (0/−1) lies 4.41 eV above the valence-band top and 1.48 eV below the conduction-band bottom. (−1/−2) lies 5.17 eV above the valence-band top and 0.73 eV below the conduction-band bottom. (−2/−4) lies 5.82 eV above the valence-band top and 0.07 eV below the conduction-band bottom. It takes more than one electron at once (negative U), and there the charge −3 lies 0.18 eV higher.", "Counting from the valence-band top, the study from r²SCAN's energies, in HSE06's gap of 5.1 eV, has (+4/+3) at 0.17 eV; (+3/+2) at 0.55 eV; (+2/+1) at 2.20 eV; (+1/0) at 2.98 eV; (0/−1) at 4.07 eV; (−1/−2) at 4.58 eV. That puts (+4/+3) 4.91 eV, (+3/+2) 4.53 eV, (+2/+1) 2.88 eV, (+1/0) 2.10 eV, (0/−1) 1.02 eV and (−1/−2) 0.51 eV below HSE06's conduction-band bottom.", "At a charge of +4, it has 4 N at 1.81 Å, where B had 4 N at 1.63 to 1.71 Å. At a charge of +3, with one unpaired electron and 68% of the atoms' spin on one Re, it has 4 N at 1.84 to 1.88 Å, where B had 4 N at 1.63 to 1.71 Å. At a charge of +2, with two unpaired electrons and 71% of the atoms' spin on one Re, it has 4 N at 1.91 to 1.98 Å, where B had 4 N at 1.63 to 1.71 Å. At a charge of +1, with one unpaired electron and 75% of the atoms' spin on one Re, it has 4 N at 1.93 to 2.11 Å, where B had 4 N at 1.63 to 1.71 Å, and lies 0.4 Å off the site. At a charge of 0, it has 4 N at 2.02 to 2.22 Å, where B had 4 N at 1.63 to 1.71 Å, and lies 0.4 Å off the site.", "The defect's own relaxation in DD-RSH-CAM gained 0.11 eV at +4, 0.06 eV at +3, 0.02 eV at +2, 0.02 eV at +1, 0.02 eV at 0, 0.03 eV at −1, 0.04 eV at −2, 0.04 eV at −3 and 0.03 eV at −4.", "At a charge of +2 the defect can capture an electron from the conduction-band bottom, which frees 3.33 eV. The atoms then move, by 1.9 amu^½ Å in mass-weighted distance, and give 0.79 eV to phonons, so the emission peaks at 2.54 eV. Of that relaxation, 0.26 eV is the correction for the cell's size, mostly for the ions' polarisation beyond it. The motion and its forces are only those within the cell. By the forces that set off that motion, the phonons' mean energy is 91 meV, and so the Huang–Rhys factor is 8.7. That makes the band 0.63 eV wide at half its height in the cold, and 0.65 eV at 300 K. The two states' parabolas cross 2.0 eV up, which is the classical barrier to capture without light. Any error in DD-RSH-CAM's gap passes into these energies. Stiff modes rule the phonons' mean energy, so the Huang–Rhys factor is a lower bound. This isn't the light of a transition within Re's own d or f shells, which wasn't calculated. This hybrid's light, as it's calculated here, wasn't checked against measurement.", "Where Re has a partly filled d or f shell, its levels are less sure, since its starting structures and spins come from semilocal functionals, and a hybrid too can misplace such a shell. That near the conduction-band bottom, and at so high a charge, (−2/−4) may not lie in the gap at all, given the error of the correction for the cell's size.", "In the study in r²SCAN, the last electron at a charge of −4 is bound hardly more deeply, if at all, than one that traps itself in the perfect crystal, which gains perhaps 0.32 eV with its self-interaction avoided. So it may belong or pass to the host, and that charge may not be stable."]}, "run_times": ["HSE06 single point, with a search for lower states, in our DFT code, 2 runs (96 atoms): 156 to 3,216 s each on 8 vCPUs (AMD EPYC, Intel Xeon).", "HSE06 relaxation, with a search for lower states, in our DFT code, 14 runs (96 atoms): 151 to 5,753 s each on 8 vCPUs (AMD EPYC, Intel Xeon).", "HSE06 band edges of the host in our DFT code (16 atoms): 18 s on 16 vCPUs (AMD EPYC).", "HSE06 relaxation of the host's own cell in our DFT code (16 atoms): 50 s on 8 vCPUs (AMD EPYC).", "HSE06 band edges of the host in our DFT code (16 atoms): 128 s on 8 vCPUs (Intel Xeon).", "DD-RSH-CAM single point, with a search for lower states, in our DFT code, 2 runs (96 atoms): 243 to 4,179 s each on 8 vCPUs (AMD EPYC, Intel Xeon).", "DD-RSH-CAM relaxation, with a search for lower states, in our DFT code, 14 runs (96 atoms): 151 to 8,102 s each on 8 vCPUs (AMD EPYC, Intel Xeon).", "DD-RSH-CAM band edges of the host in our DFT code (16 atoms): 27 s on 16 vCPUs (AMD EPYC).", "DD-RSH-CAM relaxation of the host's own cell in our DFT code (16 atoms): 93 s on 8 vCPUs (AMD EPYC).", "DD-RSH-CAM band edges of the host in our DFT code (16 atoms): 83 s on 8 vCPUs (AMD EPYC).", "HSE06 single point of a reference in our DFT code, 2 runs (2 to 12 atoms): 19 to 39 s each on 8 vCPUs (AMD EPYC).", "r²SCAN single point, with a search for lower states, in our DFT code, 8 runs (96 atoms): 30 to 566 s each on 8 vCPUs (AMD EPYC, Intel Xeon).", "r²SCAN single point of a reference in our DFT code, 2 runs (2 to 12 atoms): 3 to 7 s each on 8 vCPUs (AMD EPYC).", "G₀W₀ of the host in our DFT code (16 atoms): 20 s on 16 vCPUs (AMD EPYC).", "G₀W₀ of a doped supercell in our DFT code, 2 runs (96 atoms): 57 to 58 s each on 16 vCPUs (Intel Xeon)."]}